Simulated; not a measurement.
{"material": "amorphous HfSiO₄ on GaN", "family": "amorphous insulators on GaN and silicon carbide", "design": {"channel": "GaN", "host": "Si", "guest": "Hf", "share": 0.5, "nitrogen": 0}, "what": "one periodic stack of amorphous HfSiO₄ and GaN(0001), with two interfaces", "formula": "Ga120Hf19H18N120O85Si19", "method": "Quenched from the melt with the learned potential PET-MAD, and partly relaxed in r²SCAN with the channel's inner planes held. The barriers use this stack's line-up, HSE06 edges for the channel, and dielectric-dependent PBE0 edges for the vibrating glass. The channel is two mirrored halves, whose backs are capped with hydrogen and face each other across a gap.", "check_against_measurements": {"summary": "Barriers for holes were compared with 18 photoemission values from three groups, mostly of simple oxides on GaN. A change of insulator within one group's values was 0.63 eV off, against 1.03 eV for predicting no change, but among the metal oxides alone it was hardly better than predicting no change. Barriers for electrons failed the same check (1.6 eV off, no better than no change), and oxynitrides, the interface's own dipole and the other properties are unchecked.", "properties": {"barrier for holes": {"bar": "missed, with an error in a change of 0.63 eV, where 0.5 was allowed and predicting no change gives 1.03", "least_change_taken_as_resolved": "0.65 eV"}}, "failed": {"barrier for electrons": "an error in a change of 1.63 eV, against a bar of 0.50 and 1.60 for predicting no change"}}, "known_limit": "Against 12 measured cases on GaN and SiC, ten of this method's conduction edges were within about 0.8 eV, as often high as low. MgO's was about 3 eV too low, and that of an oxide of Al and Ti 1.5 eV too high. So a change in the barrier for electrons between insulators was no better than predicting none.", "caveats": ["By our own rule, a cell is partly crystallised if its cations' strongest Bragg peak is over half a perfect crystal's. Glassy ones have 0.15 to 0.4 of it, and some lie between.", "The hybrid's gaps of these glasses can miss those of real films by about 2 eV either way. Silica's is 9.9 eV against a measured 8.9 (Afanas'ev and Stesmans, 2000), and MgO's barriers on GaN are 2.3 eV for holes and 0.1 for electrons, against a measured 1.2 and 2.8 (Supardan and colleagues, 2019)."], "against_photoemission": "This very pair wasn't compared. In the check's HfO₂ on GaN, the barrier for holes is 0.31 eV above the median of 2 series of measurements (whose values span 1.3 eV). In the check's SiO₂ on GaN, the barrier for holes is within 0.1 eV of the median of 2 series of measurements (whose values span 1.2 eV). This design may miss by another amount.", "quench_ps": 13.8, "partly_crystallised": false, "strongest_bragg_peak_of_the_cations": 0.197, "barriers_ev": {"electrons": 3.72, "holes": 0.686}, "r2scan_gap_at_one_k_point_ev": 0.895, "largest_force_left_ev_angstrom": 0.08, "structure_from_learned_potential": {"lattice_angstrom": [[9.567, 5.524, 0.0], [-9.567, 5.524, 0.0], [0.0, 0.0, 47.17]], "sites_fractional": [["Ga", 0.0006, 0.5024, 0.5942], ["Ga", 0.1697, 0.8332, 0.5928], ["Ga", 0.9961, 0.9928, 0.5934], ["Ga", 0.1607, 0.3339, 0.5924], ["Ga", 0.3336, 0.6641, 0.5964], ["Ga", 0.3212, 0.1625, 0.5962], ["Ga", 0.4997, 0.5005, 0.5946], ["Ga", 0.6692, 0.8313, 0.5949], ["Ga", 0.4965, 0.0012, 0.5965], ["Ga", 0.667, 0.3333, 0.5954], ["Ga", 0.831, 0.6635, 0.5909], ["Ga", 0.8338, 0.1688, 0.5946], ["N", 0.1702, 0.665, 0.581], ["N", 0.3358, 0.0057, 0.5807], ["N", 0.1582, 0.1639, 0.5806], ["N", 0.3323, 0.4986, 0.581], ["N", 0.5011, 0.8343, 0.5834], ["N", 0.4956, 0.3291, 0.5835], ["N", 0.6653, 0.6651, 0.5797], ["N", 0.8335, 0.0012, 0.5816], ["N", 0.6651, 0.1655, 0.5823], ["N", 0.8308, 0.4976, 0.58], ["N", 0.9997, 0.8303, 0.5801], ["N", 0.9929, 0.3344, 0.5796], ["Ga", 0.1675, 0.6659, 0.5397], ["Ga", 0.3347, 0.0018, 0.5398], ["Ga", 0.1661, 0.1664, 0.5394], ["Ga", 0.3336, 0.5005, 0.5398], ["Ga", 0.4998, 0.8336, 0.5408], ["Ga", 0.4993, 0.3324, 0.5407], ["Ga", 0.6659, 0.6664, 0.5389], ["Ga", 0.8334, 0.0005, 0.5397], ["Ga", 0.6663, 0.1664, 0.5403], ["Ga", 0.8331, 0.4989, 0.5391], ["Ga", 0.0005, 0.8332, 0.5388], ["Ga", 0.9986, 0.3335, 0.539], ["N", 0.0, 0.5, 0.5262], ["N", 0.1667, 0.8333, 0.5262], ["N", 0.0, 0.0, 0.5262], ["N", 0.1667, 0.3333, 0.5262], ["N", 0.3333, 0.6667, 0.5262], ["N", 0.3333, 0.1667, 0.5262], ["N", 0.5, 0.5, 0.5262], ["N", 0.6667, 0.8333, 0.5262], ["N", 0.5, 0.0, 0.5262], ["N", 0.6667, 0.3333, 0.5262], ["N", 0.8333, 0.6667, 0.5262], ["N", 0.8333, 0.1667, 0.5262], ["Ga", 0.0, 0.5, 0.4847], ["Ga", 0.1667, 0.8333, 0.4847], ["Ga", 0.0, 0.0, 0.4847], ["Ga", 0.1667, 0.3333, 0.4847], ["Ga", 0.3333, 0.6667, 0.4847], ["Ga", 0.3333, 0.1667, 0.4847], ["Ga", 0.5, 0.5, 0.4847], ["Ga", 0.6667, 0.8333, 0.4847], ["Ga", 0.5, 0.0, 0.4847], ["Ga", 0.6667, 0.3333, 0.4847], ["Ga", 0.8333, 0.6667, 0.4847], ["Ga", 0.8333, 0.1667, 0.4847], ["N", 0.1667, 0.6667, 0.4711], ["N", 0.3333, 1.0, 0.4711], ["N", 0.1667, 0.1667, 0.4711], ["N", 0.3333, 0.5, 0.4711], ["N", 0.5, 0.8333, 0.4711], ["N", 0.5, 0.3333, 0.4711], ["N", 0.6667, 0.6667, 0.4711], ["N", 0.8333, 1.0, 0.4711], ["N", 0.6667, 0.1667, 0.4711], ["N", 0.8333, 0.5, 0.4711], ["N", 0.0, 0.8333, 0.4711], ["N", 1.0, 0.3333, 0.4711], ["Ga", 0.1667, 0.6667, 0.4296], ["Ga", 0.3333, 1.0, 0.4296], ["Ga", 0.1667, 0.1667, 0.4296], ["Ga", 0.3333, 0.5, 0.4296], ["Ga", 0.5, 0.8333, 0.4296], ["Ga", 0.5, 0.3333, 0.4296], ["Ga", 0.6667, 0.6667, 0.4296], ["Ga", 0.8333, 1.0, 0.4296], ["Ga", 0.6667, 0.1667, 0.4296], ["Ga", 0.8333, 0.5, 0.4296], ["Ga", 0.0, 0.8333, 0.4296], ["Ga", 1.0, 0.3333, 0.4296], ["N", 0.0, 0.5, 0.4161], ["N", 0.1667, 0.8333, 0.4161], ["N", 0.0, 0.0, 0.4161], ["N", 0.1667, 0.3333, 0.4161], ["N", 0.3333, 0.6667, 0.4161], ["N", 0.3333, 0.1667, 0.4161], ["N", 0.5, 0.5, 0.4161], ["N", 0.6667, 0.8333, 0.4161], ["N", 0.5, 0.0, 0.4161], ["N", 0.6667, 0.3333, 0.4161], ["N", 0.8333, 0.6667, 0.4161], ["N", 0.8333, 0.1667, 0.4161], ["Ga", 0.0, 0.5, 0.3746], ["Ga", 0.1667, 0.8333, 0.3746], ["Ga", 0.0, 0.0, 0.3746], ["Ga", 0.1667, 0.3333, 0.3746], ["Ga", 0.3333, 0.6667, 0.3746], ["Ga", 0.3333, 0.1667, 0.3746], ["Ga", 0.5, 0.5, 0.3746], ["Ga", 0.6667, 0.8333, 0.3746], ["Ga", 0.5, 0.0, 0.3746], ["Ga", 0.6667, 0.3333, 0.3746], ["Ga", 0.8333, 0.6667, 0.3746], ["Ga", 0.8333, 0.1667, 0.3746], ["N", 0.1667, 0.6667, 0.361], ["N", 0.3333, 1.0, 0.361], ["N", 0.1667, 0.1667, 0.361], ["N", 0.3333, 0.5, 0.361], ["N", 0.5, 0.8333, 0.361], ["N", 0.5, 0.3333, 0.361], ["N", 0.6667, 0.6667, 0.361], ["N", 0.8333, 1.0, 0.361], ["N", 0.6667, 0.1667, 0.361], ["N", 0.8333, 0.5, 0.361], ["N", 0.0, 0.8333, 0.361], ["N", 1.0, 0.3333, 0.361], ["H", 0.3333, 1.0, 0.3394], ["H", 0.1667, 0.1667, 0.3394], ["H", 0.3333, 0.5, 0.3394], ["H", 0.5, 0.8333, 0.3394], ["H", 0.6667, 0.6667, 0.3394], ["H", 0.6667, 0.1667, 0.3394], ["H", 0.8333, 0.5, 0.3394], ["H", 0.0, 0.8333, 0.3394], ["H", 1.0, 0.3333, 0.3394], ["Ga", 0.002, 0.5047, 0.9993], ["Ga", 0.1682, 0.8369, 0.9987], ["Ga", 0.0078, 0.0104, 0.9993], ["Ga", 0.1668, 0.3369, 0.0058], ["Ga", 0.3301, 0.6666, 0.0037], ["Ga", 0.3342, 0.1707, 0.0008], ["Ga", 0.4984, 0.5057, 0.9997], ["Ga", 0.6723, 0.8423, 0.0015], ["Ga", 0.4993, 0.9995, 0.0033], ["Ga", 0.6641, 0.3346, 0.9988], ["Ga", 0.8327, 0.6703, 0.9974], ["Ga", 0.8295, 0.1714, 0.002], ["N", 0.164, 0.6713, 0.0145], ["N", 0.332, 0.0015, 0.0138], ["N", 0.1678, 0.1676, 0.0153], ["N", 0.3374, 0.5052, 0.0161], ["N", 0.5021, 0.8335, 0.0148], ["N", 0.5006, 0.3397, 0.0127], ["N", 0.6689, 0.6706, 0.0126], ["N", 0.8414, 0.0086, 0.0138], ["N", 0.6634, 0.1698, 0.0149], ["N", 0.8316, 0.5038, 0.0117], ["N", 0.9997, 0.8379, 0.0108], ["N", 0.9961, 0.3374, 0.0143], ["Ga", 0.1655, 0.6672, 0.0554], ["Ga", 0.3324, 0.9997, 0.0552], ["Ga", 0.1666, 0.1655, 0.0561], ["Ga", 0.3353, 0.5013, 0.0566], ["Ga", 0.5006, 0.8332, 0.056], ["Ga", 0.5004, 0.3344, 0.0546], ["Ga", 0.6672, 0.6666, 0.0546], ["Ga", 0.8353, 0.0014, 0.0553], ["Ga", 0.6664, 0.1677, 0.0558], ["Ga", 0.8329, 0.5005, 0.054], ["Ga", 0.9999, 0.8336, 0.0541], ["Ga", 0.9987, 0.3344, 0.0557], ["N", 0.0, 0.5, 0.0686], ["N", 0.1667, 0.8333, 0.0686], ["N", 0.0, 0.0, 0.0686], ["N", 0.1667, 0.3333, 0.0686], ["N", 0.3333, 0.6667, 0.0686], ["N", 0.3333, 0.1667, 0.0686], ["N", 0.5, 0.5, 0.0686], ["N", 0.6667, 0.8333, 0.0686], ["N", 0.5, 0.0, 0.0686], ["N", 0.6667, 0.3333, 0.0686], ["N", 0.8333, 0.6667, 0.0686], ["N", 0.8333, 0.1667, 0.0686], ["Ga", 0.0, 0.5, 0.1101], ["Ga", 0.1667, 0.8333, 0.1101], ["Ga", 0.0, 0.0, 0.1101], ["Ga", 0.1667, 0.3333, 0.1101], ["Ga", 0.3333, 0.6667, 0.1101], ["Ga", 0.3333, 0.1667, 0.1101], ["Ga", 0.5, 0.5, 0.1101], ["Ga", 0.6667, 0.8333, 0.1101], ["Ga", 0.5, 0.0, 0.1101], ["Ga", 0.6667, 0.3333, 0.1101], ["Ga", 0.8333, 0.6667, 0.1101], ["Ga", 0.8333, 0.1667, 0.1101], ["N", 0.1667, 0.6667, 0.1237], ["N", 0.3333, 1.0, 0.1237], ["N", 0.1667, 0.1667, 0.1237], ["N", 0.3333, 0.5, 0.1237], ["N", 0.5, 0.8333, 0.1237], ["N", 0.5, 0.3333, 0.1237], ["N", 0.6667, 0.6667, 0.1237], ["N", 0.8333, 1.0, 0.1237], ["N", 0.6667, 0.1667, 0.1237], ["N", 0.8333, 0.5, 0.1237], ["N", 0.0, 0.8333, 0.1237], ["N", 1.0, 0.3333, 0.1237], ["Ga", 0.1667, 0.6667, 0.1652], ["Ga", 0.3333, 1.0, 0.1652], ["Ga", 0.1667, 0.1667, 0.1652], ["Ga", 0.3333, 0.5, 0.1652], ["Ga", 0.5, 0.8333, 0.1652], ["Ga", 0.5, 0.3333, 0.1652], ["Ga", 0.6667, 0.6667, 0.1652], ["Ga", 0.8333, 1.0, 0.1652], ["Ga", 0.6667, 0.1667, 0.1652], ["Ga", 0.8333, 0.5, 0.1652], ["Ga", 0.0, 0.8333, 0.1652], ["Ga", 1.0, 0.3333, 0.1652], ["N", 0.0, 0.5, 0.1787], ["N", 0.1667, 0.8333, 0.1787], ["N", 0.0, 0.0, 0.1787], ["N", 0.1667, 0.3333, 0.1787], ["N", 0.3333, 0.6667, 0.1787], ["N", 0.3333, 0.1667, 0.1787], ["N", 0.5, 0.5, 0.1787], ["N", 0.6667, 0.8333, 0.1787], ["N", 0.5, 0.0, 0.1787], ["N", 0.6667, 0.3333, 0.1787], ["N", 0.8333, 0.6667, 0.1787], ["N", 0.8333, 0.1667, 0.1787], ["Ga", 0.0, 0.5, 0.2202], ["Ga", 0.1667, 0.8333, 0.2202], ["Ga", 0.0, 0.0, 0.2202], ["Ga", 0.1667, 0.3333, 0.2202], ["Ga", 0.3333, 0.6667, 0.2202], ["Ga", 0.3333, 0.1667, 0.2202], ["Ga", 0.5, 0.5, 0.2202], ["Ga", 0.6667, 0.8333, 0.2202], ["Ga", 0.5, 0.0, 0.2202], ["Ga", 0.6667, 0.3333, 0.2202], ["Ga", 0.8333, 0.6667, 0.2202], ["Ga", 0.8333, 0.1667, 0.2202], ["N", 0.1667, 0.6667, 0.2338], ["N", 0.3333, 1.0, 0.2338], ["N", 0.1667, 0.1667, 0.2338], ["N", 0.3333, 0.5, 0.2338], ["N", 0.5, 0.8333, 0.2338], ["N", 0.5, 0.3333, 0.2338], ["N", 0.6667, 0.6667, 0.2338], ["N", 0.8333, 1.0, 0.2338], ["N", 0.6667, 0.1667, 0.2338], ["N", 0.8333, 0.5, 0.2338], ["N", 0.0, 0.8333, 0.2338], ["N", 1.0, 0.3333, 0.2338], ["H", 0.3333, 1.0, 0.2554], ["H", 0.1667, 0.1667, 0.2554], ["H", 0.3333, 0.5, 0.2554], ["H", 0.5, 0.8333, 0.2554], ["H", 0.6667, 0.6667, 0.2554], ["H", 0.6667, 0.1667, 0.2554], ["H", 0.8333, 0.5, 0.2554], ["H", 0.0, 0.8333, 0.2554], ["H", 1.0, 0.3333, 0.2554], ["O", 0.4901, 0.9128, 0.724], ["O", 0.7626, 0.147, 0.9115], ["O", 0.7118, 0.362, 0.6344], ["O", 0.9922, 0.3648, 0.6728], ["Si", 0.3547, 0.0674, 0.8941], ["O", 0.1543, 0.374, 0.7594], ["Si", 0.0021, 0.259, 0.6512], ["Hf", 0.7579, 0.5984, 0.7061], ["O", 0.5793, 0.7827, 0.8205], ["O", 0.196, 0.2346, 0.8533], ["O", 0.2983, 0.9809, 0.8651], ["O", 0.6727, 0.9801, 0.6798], ["O", 0.0028, 0.5261, 0.961], ["O", 0.9256, 0.0885, 0.8467], ["Si", 0.0754, 0.1616, 0.8291], ["O", 0.0733, 0.0247, 0.8156], ["Si", 0.4365, 0.586, 0.6525], ["Si", 0.0947, 0.2472, 0.7367], ["O", 0.2042, 0.8554, 0.6295], ["O", 0.2311, 0.5476, 0.7112], ["O", 0.1601, 0.6809, 0.9176], ["O", 0.877, 0.3936, 0.7492], ["O", 0.5999, 0.6418, 0.8963], ["Hf", 0.9513, 0.5753, 0.7714], ["Si", 0.2044, 0.1355, 0.9394], ["O", 0.0225, 0.0943, 0.7523], ["O", 0.0002, 0.3415, 0.8698], ["Si", 0.5734, 0.2928, 0.8579], ["Hf", 0.3756, 0.4829, 0.7124], ["O", 0.8428, 0.1742, 0.6354], ["O", 0.801, 0.4752, 0.8012], ["O", 0.1366, 0.7469, 0.7595], ["O", 0.3071, 0.4581, 0.6696], ["Si", 0.8553, 0.0081, 0.759], ["O", 0.5171, 0.5331, 0.6326], ["O", 0.8279, 0.6898, 0.9556], ["Si", 0.8426, 0.5126, 0.6454], ["O", 0.3256, 0.4973, 0.8942], ["O", 0.9896, 0.5396, 0.6322], ["Hf", 0.2987, 0.9304, 0.6643], ["Si", 0.15, 0.4257, 0.7914], ["O", 0.7935, 0.1519, 0.9632], ["O", 0.4782, 0.2284, 0.8883], ["O", 0.3119, 0.5168, 0.801], ["O", 0.4959, 0.974, 0.964], ["O", 0.8417, 0.8073, 0.8388], ["O", 0.714, 0.8223, 0.6319], ["O", 0.4985, 0.5438, 0.9595], ["Hf", 0.9926, 0.7315, 0.928], ["O", 0.8144, 0.7721, 0.6806], ["O", 0.4344, 0.0041, 0.9145], ["O", 0.5161, 0.6802, 0.6802], ["O", 0.4822, 0.0875, 0.6874], ["Si", 0.5201, 0.0724, 0.7209], ["O", 0.6274, 0.4529, 0.8517], ["Hf", 0.3355, 0.8143, 0.9393], ["O", 0.4256, 0.0785, 0.7455], ["Si", 0.3856, 0.0199, 0.8344], ["Si", 0.4604, 0.6528, 0.8914], ["O", 0.4532, 0.7201, 0.9227], ["O", 0.8372, 0.5175, 0.6789], ["O", 0.1209, 0.354, 0.6286], ["Si", 0.5521, 0.8598, 0.8454], ["O", 0.3191, 0.159, 0.9625], ["O", 0.2274, 0.7498, 0.6802], ["O", 0.22, 0.0424, 0.9136], ["Si", 0.8341, 0.2431, 0.7385], ["O", 0.9597, 0.2406, 0.7206], ["O", 0.0453, 0.1495, 0.6643], ["O", 0.2934, 0.9537, 0.8072], ["O", 0.4996, 0.9685, 0.8384], ["O", 0.9444, 0.8166, 0.8984], ["O", 0.8455, 0.6224, 0.7411], ["O", 0.0409, 0.0518, 0.9554], ["O", 0.3487, 0.6513, 0.6359], ["O", 0.1728, 0.8341, 0.9587], ["O", 0.9831, 0.9354, 0.6349], ["O", 0.0704, 0.5107, 0.7936], ["Hf", 0.7344, 0.5833, 0.8186], ["O", 0.5065, 0.0258, 0.636], ["Hf", 0.3188, 0.8932, 0.7689], ["O", 0.1873, 0.3491, 0.9686], ["O", 0.557, 0.4804, 0.7077], ["Hf", 0.8644, 0.0555, 0.9363], ["Hf", 0.5973, 0.8264, 0.7114], ["O", 0.4308, 0.8141, 0.779], ["Si", 0.1223, 0.0647, 0.6542], ["O", 0.6069, 0.5849, 0.7921], ["Hf", 0.8615, 0.9155, 0.8746], ["Hf", 0.1756, 0.5511, 0.6739], ["Si", 0.8281, 0.7977, 0.6474], ["Hf", 0.6624, 0.1278, 0.6639], ["O", 0.2551, 0.1446, 0.6331], ["O", 0.7133, 0.8699, 0.9631], ["O", 0.4904, 0.654, 0.7395], ["Si", 0.0333, 0.5168, 0.9276], ["O", 0.7953, 0.1177, 0.7621], ["O", 0.6996, 0.2579, 0.8614], ["O", 0.2314, 0.2838, 0.7186], ["O", 0.4703, 0.1895, 0.8333], ["O", 0.6914, 0.1857, 0.7174], ["O", 0.4391, 0.7383, 0.8669], ["O", 0.3039, 0.651, 0.9649], ["Hf", 0.6634, 0.7059, 0.9369], ["Hf", 0.8149, 0.1782, 0.8693], ["O", 0.76, 0.8866, 0.9135], ["O", 0.8293, 0.6549, 0.6324], ["Hf", 0.4835, 0.6677, 0.7851], ["O", 0.837, 0.9236, 0.7884], ["O", 0.909, 0.5347, 0.9136], ["Si", 0.9291, 0.8794, 0.8081], ["O", 0.7662, 0.8961, 0.7346], ["O", 0.6425, 0.2994, 0.9605], ["O", 0.0749, 0.2761, 0.8088], ["O", 0.9308, 0.7428, 0.7977], ["O", 0.6917, 0.9507, 0.8656], ["Hf", 0.2998, 0.4826, 0.9411], ["O", 0.2403, 0.2782, 0.9226], ["Hf", 0.6215, 0.1427, 0.9396], ["O", 0.9793, 0.111, 0.8996], ["O", 0.1657, 0.9914, 0.678], ["O", 0.0949, 0.4154, 0.9225], ["Hf", 0.1446, 0.3096, 0.8857]]}, "structure_after_r2scan": {"lattice_angstrom": [[9.567, 5.524, 0.0], [-9.567, 5.524, 0.0], [0.0, 0.0, 47.17]], "sites_fractional": [["Ga", 0.0017, 0.5014, 0.5941], ["Ga", 0.171, 0.8318, 0.5934], ["Ga", 0.9973, 0.9915, 0.5938], ["Ga", 0.1618, 0.3324, 0.5923], ["Ga", 0.3339, 0.6623, 0.5967], ["Ga", 0.3226, 0.1608, 0.5963], ["Ga", 0.4999, 0.4984, 0.5941], ["Ga", 0.6698, 0.8292, 0.595], ["Ga", 0.4979, 0.9997, 0.5972], ["Ga", 0.6682, 0.3322, 0.5957], ["Ga", 0.8315, 0.6621, 0.5913], ["Ga", 0.8349, 0.1674, 0.5949], ["N", 0.1711, 0.664, 0.581], ["N", 0.3371, 0.0041, 0.5809], ["N", 0.1592, 0.1623, 0.5807], ["N", 0.3327, 0.4975, 0.5807], ["N", 0.5018, 0.8326, 0.5835], ["N", 0.4966, 0.3273, 0.5833], ["N", 0.6662, 0.6636, 0.5796], ["N", 0.8345, 0.9997, 0.5817], ["N", 0.6664, 0.1645, 0.5824], ["N", 0.8317, 0.4969, 0.58], ["N", 0.0009, 0.8291, 0.5804], ["N", 0.9939, 0.3332, 0.5797], ["Ga", 0.1677, 0.6659, 0.5399], ["Ga", 0.335, 0.0016, 0.5401], ["Ga", 0.1661, 0.1661, 0.5396], ["Ga", 0.3335, 0.5005, 0.5398], ["Ga", 0.4998, 0.8335, 0.541], ["Ga", 0.4994, 0.332, 0.5408], ["Ga", 0.6662, 0.6664, 0.539], ["Ga", 0.8336, 0.0004, 0.54], ["Ga", 0.6664, 0.1662, 0.5406], ["Ga", 0.8331, 0.499, 0.5392], ["Ga", 0.0007, 0.8331, 0.5392], ["Ga", 0.9985, 0.3334, 0.5392], ["N", 0.0, 0.5, 0.5262], ["N", 0.1667, 0.8333, 0.5262], ["N", 0.0, 0.0, 0.5262], ["N", 0.1667, 0.3333, 0.5262], ["N", 0.3333, 0.6667, 0.5262], ["N", 0.3333, 0.1667, 0.5262], ["N", 0.5, 0.5, 0.5262], ["N", 0.6667, 0.8333, 0.5262], ["N", 0.5, 0.0, 0.5262], ["N", 0.6667, 0.3333, 0.5262], ["N", 0.8333, 0.6667, 0.5262], ["N", 0.8333, 0.1667, 0.5262], ["Ga", 0.0, 0.5, 0.4847], ["Ga", 0.1667, 0.8333, 0.4847], ["Ga", 0.0, 0.0, 0.4847], ["Ga", 0.1667, 0.3333, 0.4847], ["Ga", 0.3333, 0.6667, 0.4847], ["Ga", 0.3333, 0.1667, 0.4847], ["Ga", 0.5, 0.5, 0.4847], ["Ga", 0.6667, 0.8333, 0.4847], ["Ga", 0.5, 0.0, 0.4847], ["Ga", 0.6667, 0.3333, 0.4847], ["Ga", 0.8333, 0.6667, 0.4847], ["Ga", 0.8333, 0.1667, 0.4847], ["N", 0.1667, 0.6667, 0.4711], ["N", 0.3333, 1.0, 0.4711], ["N", 0.1667, 0.1667, 0.4711], ["N", 0.3333, 0.5, 0.4711], ["N", 0.5, 0.8333, 0.4711], ["N", 0.5, 0.3333, 0.4711], ["N", 0.6667, 0.6667, 0.4711], ["N", 0.8333, 1.0, 0.4711], ["N", 0.6667, 0.1667, 0.4711], ["N", 0.8333, 0.5, 0.4711], ["N", 0.0, 0.8333, 0.4711], ["N", 1.0, 0.3333, 0.4711], ["Ga", 0.1667, 0.6667, 0.4296], ["Ga", 0.3333, 1.0, 0.4296], ["Ga", 0.1667, 0.1667, 0.4296], ["Ga", 0.3333, 0.5, 0.4296], ["Ga", 0.5, 0.8333, 0.4296], ["Ga", 0.5, 0.3333, 0.4296], ["Ga", 0.6667, 0.6667, 0.4296], ["Ga", 0.8333, 1.0, 0.4296], ["Ga", 0.6667, 0.1667, 0.4296], ["Ga", 0.8333, 0.5, 0.4296], ["Ga", 0.0, 0.8333, 0.4296], ["Ga", 1.0, 0.3333, 0.4296], ["N", 0.0, 0.5, 0.4161], ["N", 0.1667, 0.8333, 0.4161], ["N", 0.0, 0.0, 0.4161], ["N", 0.1667, 0.3333, 0.4161], ["N", 0.3333, 0.6667, 0.4161], ["N", 0.3333, 0.1667, 0.4161], ["N", 0.5, 0.5, 0.4161], ["N", 0.6667, 0.8333, 0.4161], ["N", 0.5, 0.0, 0.4161], ["N", 0.6667, 0.3333, 0.4161], ["N", 0.8333, 0.6667, 0.4161], ["N", 0.8333, 0.1667, 0.4161], ["Ga", 0.0, 0.5, 0.3746], ["Ga", 0.1667, 0.8333, 0.3746], ["Ga", 0.0, 0.0, 0.3746], ["Ga", 0.1667, 0.3333, 0.3746], ["Ga", 0.3333, 0.6667, 0.3746], ["Ga", 0.3333, 0.1667, 0.3746], ["Ga", 0.5, 0.5, 0.3746], ["Ga", 0.6667, 0.8333, 0.3746], ["Ga", 0.5, 0.0, 0.3746], ["Ga", 0.6667, 0.3333, 0.3746], ["Ga", 0.8333, 0.6667, 0.3746], ["Ga", 0.8333, 0.1667, 0.3746], ["N", 0.1667, 0.6667, 0.361], ["N", 0.3333, 1.0, 0.361], ["N", 0.1667, 0.1667, 0.361], ["N", 0.3333, 0.5, 0.361], ["N", 0.5, 0.8333, 0.361], ["N", 0.5, 0.3333, 0.361], ["N", 0.6667, 0.6667, 0.361], ["N", 0.8333, 1.0, 0.361], ["N", 0.6667, 0.1667, 0.361], ["N", 0.8333, 0.5, 0.361], ["N", 0.0, 0.8333, 0.361], ["N", 1.0, 0.3333, 0.361], ["H", 0.3333, 1.0, 0.3394], ["H", 0.1667, 0.1667, 0.3394], ["H", 0.3333, 0.5, 0.3394], ["H", 0.5, 0.8333, 0.3394], ["H", 0.6667, 0.6667, 0.3394], ["H", 0.6667, 0.1667, 0.3394], ["H", 0.8333, 0.5, 0.3394], ["H", 0.0, 0.8333, 0.3394], ["H", 1.0, 0.3333, 0.3394], ["Ga", 0.0023, 0.5031, 0.9993], ["Ga", 0.1691, 0.8354, 0.9982], ["Ga", 0.0084, 0.0087, 0.9985], ["Ga", 0.167, 0.3352, 0.0054], ["Ga", 0.3307, 0.6648, 0.0031], ["Ga", 0.3339, 0.1687, 0.0006], ["Ga", 0.4986, 0.5045, 0.9995], ["Ga", 0.6725, 0.84, 0.0008], ["Ga", 0.5, 0.998, 0.0026], ["Ga", 0.6642, 0.3325, 0.9984], ["Ga", 0.8333, 0.6684, 0.9974], ["Ga", 0.8297, 0.1691, 0.0012], ["N", 0.1651, 0.6699, 0.0144], ["N", 0.333, 0.0001, 0.0137], ["N", 0.1678, 0.1658, 0.0152], ["N", 0.3376, 0.5038, 0.016], ["N", 0.5027, 0.8321, 0.0145], ["N", 0.5007, 0.3382, 0.0125], ["N", 0.6695, 0.6691, 0.0127], ["N", 0.8415, 0.0065, 0.0134], ["N", 0.664, 0.168, 0.0147], ["N", 0.8318, 0.5018, 0.0118], ["N", 0.0007, 0.8364, 0.0109], ["N", 0.9961, 0.3355, 0.0142], ["Ga", 0.1658, 0.6672, 0.0552], ["Ga", 0.3326, 0.9995, 0.055], ["Ga", 0.1664, 0.1652, 0.0558], ["Ga", 0.3352, 0.5012, 0.0564], ["Ga", 0.5007, 0.8331, 0.0556], ["Ga", 0.5004, 0.3343, 0.0544], ["Ga", 0.6672, 0.6665, 0.0544], ["Ga", 0.8354, 0.0013, 0.0549], ["Ga", 0.6663, 0.1674, 0.0555], ["Ga", 0.8327, 0.5003, 0.0539], ["Ga", 0.0, 0.8337, 0.0538], ["Ga", 0.9985, 0.334, 0.0554], ["N", 0.0, 0.5, 0.0686], ["N", 0.1667, 0.8333, 0.0686], ["N", 0.0, 0.0, 0.0686], ["N", 0.1667, 0.3333, 0.0686], ["N", 0.3333, 0.6667, 0.0686], ["N", 0.3333, 0.1667, 0.0686], ["N", 0.5, 0.5, 0.0686], ["N", 0.6667, 0.8333, 0.0686], ["N", 0.5, 0.0, 0.0686], ["N", 0.6667, 0.3333, 0.0686], ["N", 0.8333, 0.6667, 0.0686], ["N", 0.8333, 0.1667, 0.0686], ["Ga", 0.0, 0.5, 0.1101], ["Ga", 0.1667, 0.8333, 0.1101], ["Ga", 0.0, 0.0, 0.1101], ["Ga", 0.1667, 0.3333, 0.1101], ["Ga", 0.3333, 0.6667, 0.1101], ["Ga", 0.3333, 0.1667, 0.1101], ["Ga", 0.5, 0.5, 0.1101], ["Ga", 0.6667, 0.8333, 0.1101], ["Ga", 0.5, 0.0, 0.1101], ["Ga", 0.6667, 0.3333, 0.1101], ["Ga", 0.8333, 0.6667, 0.1101], ["Ga", 0.8333, 0.1667, 0.1101], ["N", 0.1667, 0.6667, 0.1237], ["N", 0.3333, 1.0, 0.1237], ["N", 0.1667, 0.1667, 0.1237], ["N", 0.3333, 0.5, 0.1237], ["N", 0.5, 0.8333, 0.1237], ["N", 0.5, 0.3333, 0.1237], ["N", 0.6667, 0.6667, 0.1237], ["N", 0.8333, 1.0, 0.1237], ["N", 0.6667, 0.1667, 0.1237], ["N", 0.8333, 0.5, 0.1237], ["N", 0.0, 0.8333, 0.1237], ["N", 1.0, 0.3333, 0.1237], ["Ga", 0.1667, 0.6667, 0.1652], ["Ga", 0.3333, 1.0, 0.1652], ["Ga", 0.1667, 0.1667, 0.1652], ["Ga", 0.3333, 0.5, 0.1652], ["Ga", 0.5, 0.8333, 0.1652], ["Ga", 0.5, 0.3333, 0.1652], ["Ga", 0.6667, 0.6667, 0.1652], ["Ga", 0.8333, 1.0, 0.1652], ["Ga", 0.6667, 0.1667, 0.1652], ["Ga", 0.8333, 0.5, 0.1652], ["Ga", 0.0, 0.8333, 0.1652], ["Ga", 1.0, 0.3333, 0.1652], ["N", 0.0, 0.5, 0.1787], ["N", 0.1667, 0.8333, 0.1787], ["N", 0.0, 0.0, 0.1787], ["N", 0.1667, 0.3333, 0.1787], ["N", 0.3333, 0.6667, 0.1787], ["N", 0.3333, 0.1667, 0.1787], ["N", 0.5, 0.5, 0.1787], ["N", 0.6667, 0.8333, 0.1787], ["N", 0.5, 0.0, 0.1787], ["N", 0.6667, 0.3333, 0.1787], ["N", 0.8333, 0.6667, 0.1787], ["N", 0.8333, 0.1667, 0.1787], ["Ga", 0.0, 0.5, 0.2202], ["Ga", 0.1667, 0.8333, 0.2202], ["Ga", 0.0, 0.0, 0.2202], ["Ga", 0.1667, 0.3333, 0.2202], ["Ga", 0.3333, 0.6667, 0.2202], ["Ga", 0.3333, 0.1667, 0.2202], ["Ga", 0.5, 0.5, 0.2202], ["Ga", 0.6667, 0.8333, 0.2202], ["Ga", 0.5, 0.0, 0.2202], ["Ga", 0.6667, 0.3333, 0.2202], ["Ga", 0.8333, 0.6667, 0.2202], ["Ga", 0.8333, 0.1667, 0.2202], ["N", 0.1667, 0.6667, 0.2338], ["N", 0.3333, 1.0, 0.2338], ["N", 0.1667, 0.1667, 0.2338], ["N", 0.3333, 0.5, 0.2338], ["N", 0.5, 0.8333, 0.2338], ["N", 0.5, 0.3333, 0.2338], ["N", 0.6667, 0.6667, 0.2338], ["N", 0.8333, 1.0, 0.2338], ["N", 0.6667, 0.1667, 0.2338], ["N", 0.8333, 0.5, 0.2338], ["N", 0.0, 0.8333, 0.2338], ["N", 1.0, 0.3333, 0.2338], ["H", 0.3333, 1.0, 0.2554], ["H", 0.1667, 0.1667, 0.2554], ["H", 0.3333, 0.5, 0.2554], ["H", 0.5, 0.8333, 0.2554], ["H", 0.6667, 0.6667, 0.2554], ["H", 0.6667, 0.1667, 0.2554], ["H", 0.8333, 0.5, 0.2554], ["H", 0.0, 0.8333, 0.2554], ["H", 1.0, 0.3333, 0.2554], ["O", 0.5062, 0.9014, 0.7238], ["O", 0.7561, 0.1301, 0.9107], ["O", 0.715, 0.3617, 0.6344], ["O", 0.9938, 0.3592, 0.6732], ["Si", 0.3523, 0.0598, 0.8937], ["O", 0.1624, 0.3567, 0.7583], ["Si", 0.0058, 0.2546, 0.6515], ["Hf", 0.764, 0.5945, 0.7069], ["O", 0.5912, 0.7847, 0.8175], ["O", 0.1981, 0.2242, 0.8543], ["O", 0.2962, 0.9689, 0.8652], ["O", 0.6829, 0.9716, 0.6788], ["O", 0.0033, 0.5215, 0.9612], ["O", 0.9303, 0.0796, 0.8465], ["Si", 0.0815, 0.1496, 0.8294], ["O", 0.0802, 0.0102, 0.8175], ["Si", 0.4359, 0.5781, 0.6521], ["Si", 0.106, 0.2309, 0.7356], ["O", 0.2113, 0.8509, 0.6298], ["O", 0.2394, 0.5379, 0.7124], ["O", 0.1599, 0.6723, 0.9178], ["O", 0.8909, 0.3788, 0.748], ["O", 0.5912, 0.6205, 0.8975], ["Hf", 0.9584, 0.5572, 0.771], ["Si", 0.2021, 0.1273, 0.9393], ["O", 0.0363, 0.0783, 0.7511], ["O", 0.9931, 0.3267, 0.8705], ["Si", 0.5689, 0.281, 0.8573], ["Hf", 0.3843, 0.472, 0.7119], ["O", 0.8467, 0.1711, 0.6355], ["O", 0.8037, 0.4578, 0.8001], ["O", 0.1376, 0.7332, 0.7583], ["O", 0.3087, 0.4502, 0.6696], ["Si", 0.8695, 0.9932, 0.7583], ["O", 0.5159, 0.5257, 0.632], ["O", 0.8285, 0.6825, 0.9561], ["Si", 0.8462, 0.5106, 0.6456], ["O", 0.3184, 0.4879, 0.8943], ["O", 0.9918, 0.5364, 0.6321], ["Hf", 0.3032, 0.9249, 0.665], ["Si", 0.1605, 0.411, 0.7902], ["O", 0.7916, 0.1452, 0.9626], ["O", 0.4728, 0.221, 0.8876], ["O", 0.3236, 0.5024, 0.7991], ["O", 0.4957, 0.97, 0.9636], ["O", 0.845, 0.7954, 0.839], ["O", 0.7163, 0.8172, 0.6316], ["O", 0.4981, 0.5396, 0.9597], ["Hf", 0.9932, 0.7226, 0.9283], ["O", 0.8138, 0.7692, 0.6809], ["O", 0.4335, 0.9984, 0.9141], ["O", 0.5181, 0.672, 0.6795], ["O", 0.4881, 0.0743, 0.6884], ["Si", 0.5298, 0.0581, 0.7215], ["O", 0.6263, 0.441, 0.8506], ["Hf", 0.3372, 0.8085, 0.9384], ["O", 0.4348, 0.0641, 0.746], ["Si", 0.3843, 0.0047, 0.8346], ["Si", 0.4575, 0.6396, 0.8907], ["O", 0.4507, 0.716, 0.9208], ["O", 0.8459, 0.5197, 0.6791], ["O", 0.1236, 0.3479, 0.6287], ["Si", 0.5562, 0.8478, 0.8438], ["O", 0.3165, 0.1508, 0.9626], ["O", 0.2339, 0.7452, 0.681], ["O", 0.2178, 0.0345, 0.9134], ["Si", 0.8471, 0.2281, 0.7374], ["O", 0.9704, 0.2228, 0.7192], ["O", 0.0486, 0.145, 0.6647], ["O", 0.2924, 0.9345, 0.8075], ["O", 0.5, 0.9558, 0.8393], ["O", 0.9415, 0.8043, 0.899], ["O", 0.8475, 0.6021, 0.7415], ["O", 0.039, 0.0444, 0.9554], ["O", 0.3492, 0.6449, 0.6358], ["O", 0.1737, 0.8288, 0.9586], ["O", 0.9849, 0.9317, 0.6352], ["O", 0.0786, 0.4936, 0.793], ["Hf", 0.741, 0.5688, 0.8176], ["O", 0.5133, 0.0244, 0.6365], ["Hf", 0.3182, 0.8778, 0.7688], ["O", 0.1873, 0.3438, 0.9684], ["O", 0.5643, 0.4693, 0.7058], ["Hf", 0.858, 0.0434, 0.9353], ["Hf", 0.6126, 0.8172, 0.7103], ["O", 0.4248, 0.7926, 0.7778], ["Si", 0.1251, 0.0597, 0.6546], ["O", 0.618, 0.5774, 0.7911], ["Hf", 0.8648, 0.9061, 0.8739], ["Hf", 0.1796, 0.5453, 0.676], ["Si", 0.8299, 0.7943, 0.6477], ["Hf", 0.67, 0.1207, 0.6651], ["O", 0.256, 0.1385, 0.633], ["O", 0.7111, 0.8611, 0.9625], ["O", 0.5044, 0.6447, 0.7384], ["Si", 0.0324, 0.5085, 0.9279], ["O", 0.8093, 0.1031, 0.761], ["O", 0.6937, 0.2449, 0.862], ["O", 0.2426, 0.2706, 0.7171], ["O", 0.4674, 0.1744, 0.833], ["O", 0.7017, 0.1722, 0.7169], ["O", 0.445, 0.7181, 0.8639], ["O", 0.3081, 0.6478, 0.9644], ["Hf", 0.6652, 0.6957, 0.9363], ["Hf", 0.8089, 0.1643, 0.8683], ["O", 0.7589, 0.8732, 0.9125], ["O", 0.8319, 0.6524, 0.6326], ["Hf", 0.4926, 0.6575, 0.7835], ["O", 0.8518, 0.9126, 0.788], ["O", 0.9075, 0.5253, 0.9138], ["Si", 0.9376, 0.8651, 0.8087], ["O", 0.78, 0.8804, 0.734], ["O", 0.6417, 0.2943, 0.9603], ["O", 0.0867, 0.2625, 0.8081], ["O", 0.9406, 0.7288, 0.7987], ["O", 0.6943, 0.9367, 0.8647], ["Hf", 0.2992, 0.4752, 0.9407], ["O", 0.2395, 0.2708, 0.9228], ["Hf", 0.6214, 0.1386, 0.9391], ["O", 0.9793, 0.099, 0.9], ["O", 0.1681, 0.9845, 0.678], ["O", 0.0913, 0.4054, 0.923], ["Hf", 0.1402, 0.2978, 0.8858]]}, "definitions": "The barrier for holes is the channel's valence edge less the insulator's, and that for electrons is the insulator's conduction edge less the channel's. By our own rule, the glass's valence edge passes over one filled level for every 20 anions, which in oxides usually puts it 0.2 to 0.7 eV under the highest, and with nitrogen can put it further. Its conduction edge passes over up to as many empty levels that are spread over fewer than ten atoms.", "run_times": ["r²SCAN and HSE06 on the channel's crystal (4 atoms): 11 s on 16 vCPUs (Intel Xeon).", "melt, quench and vibrations of the glass with PET-MAD, 6 runs (108 atoms): 848 to 2,033 s each on 4 vCPUs (AMD EPYC, Intel Xeon).", "r²SCAN relaxation of the glass in the DFT code, 6 runs (108 atoms): 125 to 521 s each on 16 vCPUs (AMD EPYC, Intel Xeon).", "levels of the glass in the DFT code, once with HSE06 and twice with dielectric-dependent PBE0, 6 runs (108 atoms): 339 to 556 s each on 16 vCPUs (AMD EPYC).", "melt and quench of the insulator on the channel with PET-MAD, 10 runs (291 atoms): 788 to 2,720 s each on 16 vCPUs (AMD EPYC, Intel Xeon).", "r²SCAN relaxation of the stack in the DFT code, 10 runs (381 atoms): 470 to 856 s each on 16 vCPUs (AMD EPYC)."]}